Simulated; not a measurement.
{"formula": "FeTi2(PO4)3", "space_group": "R-3c", "property": "a calculation that gave no result", "of": {"calculation": "magnetocrystalline anisotropy", "settings": {"functional": "r2SCAN", "self-consistent": false}}, "method": {"name": "magnetocrystalline anisotropy, for the crystal as relaxed in r²SCAN+U (U = 2.5 eV on Fe and 1.4 eV on Ti)", "program": "dft"}, "notes": ["The remaining notes are on the crystal's structure and ground state.", "In our tests on oxides, the gap in r²SCAN with a U missed measured ones by 0.5 eV on average, and was about as often too wide as too narrow.", "r²SCAN+U can choose the wrong magnetic order, or give one to a crystal that really has none."], "caution": "The crystal's structure or ground state is in some doubt; see the notes after the results.", "structure": {"cell": {"a": 8.633, "c": 20.573}, "sites": [["Fe", "6b", 0, 0, 0], ["Ti", "12c", 0, 0, 0.1433], ["P", "18e", 0.2938, 0, 0.25], ["O", "36f", 0.0071, 0.1965, 0.3107], ["O", "36f", 0.0184, 0.1852, 0.9241]], "relaxed_in": "r²SCAN+U (U = 2.5 eV on Fe and 1.4 eV on Ti)", "starting_structure": "a calculated one from the Materials Project"}, "ground_state": {"method": "r²SCAN+U", "program": "dft", "energy_above_hull_meV_per_atom": 12, "magnetic_order": "ferromagnetic", "kind_of_order_is_decided_in_this_method": false}, "notes_on_the_results": {"notes": ["The anisotropy is not settled, since the spins' response to spin–orbit coupling comes out unstable. An unstable response may be the method's fault, or the calculated collinear order may be no minimum.", "The remaining notes are on the crystal's structure and ground state.", "The magnetic order is undecided, since the lowest states are too close to rank with confidence."]}, "run_times": {"this_calculation": ["r²SCAN single point with force-theorem magnetic anisotropy, stopped by an error, 3 runs (36 atoms, 50 k-points, spin-polarised): 61 s to 1.7 min each on 16 vCPUs (AMD EPYC), summing to 3.8 min."]}}